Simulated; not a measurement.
{"formula": "Cr3VTe8", "space_group": "P-1", "property": "orbital make-up of the electronic states", "method": {"name": "r²SCAN+rVV10, with Löwdin's projections of the states", "program": "our DFT code", "known_error": "In our tests on 61 crystals, our DFT code and VASP agreed within 0.05 eV on a centre and 1 point on a share nine times in ten, but another choice of orbitals often changes a share by 10 to 60% of itself, and typically moves a centre by 0.1 eV, or by 0.3 for an early metal's d and 0.7 for a metal's p."}, "notes": ["Our DFT code projects the states on free atoms' orbitals, made orthogonal by Löwdin's method, and our own script averages over energy, so counts and shares are approximate.", "A shell's centre is the mean energy of the middle 80% of its filled states, over all its element's atoms, and its marks are the means around their 10% and 90% points. Its count includes its share of the bonds, so a formally empty shell has one too.", "Energies are from the Fermi level, and states are counted down to −17 eV. A shell may have gaps between its marks, so its centre is a mean and needn't be a level. Weight in a distant band can pull a mark far out, and the centre too.", "Densities of states are of both spins, and are converged to about 5%, except beside narrow peaks and in dips. Those at the Fermi level are averaged over about 0.1 eV, so beside a steep edge they take in its tail.", "The rest of the states lies in shells that aren't named, such as most elements' outer s, or in no orbital, as between the atoms. Most metals' empty p shells aren't projected on, so their neighbours' counts and shares take in part of that weight.", "These states are calculated without spin–orbit coupling, which would split Te 5p.", "The remaining notes are on the crystal's structure and ground state.", "r²SCAN+rVV10 can give a metal moments that are too large, or that the real one lacks, and can choose the wrong order."], "structure": {"cell": {"a": 7.478, "b": 7.49, "c": 13.726, "alpha": 74.73, "beta": 75.2, "gamma": 60.6}, "sites": [["Cr", "2i", 0.2344, 0.2472, 0.2514], ["Cr", "2i", 0.254, 0.2673, 0.7496], ["Cr", "2i", 0.2609, 0.7444, 0.2491], ["V", "2i", 0.2391, 0.7235, 0.7502], ["Te", "2i", 0.1194, 0.6218, 0.129], ["Te", "2i", 0.12, 0.12, 0.6378], ["Te", "2i", 0.1209, 0.1182, 0.1236], ["Te", "2i", 0.1236, 0.6265, 0.6152], ["Te", "2i", 0.3775, 0.3749, 0.8828], ["Te", "2i", 0.3788, 0.8748, 0.3748], ["Te", "2i", 0.3819, 0.3696, 0.3692], ["Te", "2i", 0.3827, 0.8805, 0.8603]], "relaxed_in": "r²SCAN+rVV10", "starting_structure": "a calculated one from the Alexandria database"}, "values": {"filled_shells": {"Cr 3d": {"electrons_per_atom": 5.0, "centre_eV": -1.93, "lower_mark_eV": -4.2, "upper_mark_eV": -0.8}, "V 3d": {"electrons_per_atom": 3.8, "centre_eV": -1.72, "lower_mark_eV": -4.3, "upper_mark_eV": -0.4}, "Te 5s": {"electrons_per_atom": 1.8, "centre_eV": -10.94, "lower_mark_eV": -11.9, "upper_mark_eV": -7.8}, "Te 5p": {"electrons_per_atom": 4.3, "centre_eV": -2.55, "lower_mark_eV": -4.5, "upper_mark_eV": -0.8}}, "states_at_the_fermi_level_per_eV_per_atom": 0.4, "mean_states_per_eV_per_atom_in_ranges_from_the_fermi_level": {"−1.5 to 0 eV": 0.99, "−0.3 to 0 eV": 0.41, "0 to 0.3 eV": 0.45, "0 to 1.5 eV": 0.39}, "shares_at_the_fermi_level_percent": {"Te 5p": 63, "Cr 3d": 17, "V 3d": 16, "Te 5s": 1, "the rest": 3}, "states_at_the_fermi_level_per_eV_per_atom_of_its_element": {"Cr 3d": 0.27, "V 3d": 0.79, "Te 5s": 0.007, "Te 5p": 0.38}}, "ground_state": {"method": "r²SCAN+rVV10", "program": "our DFT code", "energy_above_hull_meV_per_atom": 56, "magnetic_order": "ferromagnetic"}, "notes_on_the_results": {"notes": ["Within 1.5 eV of the Fermi level the density of states, per eV and atom and averaged over about 0.1 eV, is highest (1.74) at −1.35 eV. It stays above half of that from −2.63 to −0.53 eV, which reaches beyond those 1.5 eV. Within 1.5 eV of the Fermi level it is lowest (0.26) at +0.60 eV.", "The remaining notes are on the crystal's structure and ground state.", "The crystal's relaxation began in space group C2/m with 12 atoms in the primitive cell, and didn't keep that symmetry."]}, "run_times": {"this_property": ["Our DFT code, r²SCAN+rVV10 single point with density of states (48 atoms, 45 k-points, 270-point k-mesh for the density of states, spin-polarised): 38 min on 16 vCPUs (AMD EPYC)."]}}